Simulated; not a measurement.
{"formula": "BaMo2O4(PO4)2", "space_group": "P2_1/c", "property": "lattice thermal conductivity", "of": {"temperature_K": 300}, "method": {"name": "the phonons' Boltzmann equation with three-phonon, four-phonon and isotope scattering, and wave-like tunnelling between branches, on forces from r²SCAN", "program": "The DFT code, phono3py 4.13 and FourPhonon 1.3, with our own scripts for the force constants", "known_error": "In our test of r²SCAN near 300 K on 44 crystals that are bonded in three dimensions, it lay typically 13% above single crystals' measured values and 50% above polycrystals', and one in ten was off by a factor of 2."}, "notes": ["The conductivity is a mean over directions, for the perfect lattice as it is at 0 K, whether or not that survives to this temperature.", "The force constants were fitted to the forces in 70 randomly displaced supercells, with Born charges found by perturbation theory with r²SCAN.", "The strongest bonds set the cubic forces' share, which says little of a loosely held atom.", "The carriers' medians are weighted by the heat that each mode carries, and that of the free path needn't be the product of the other two. These medians follow whichever modes still carry the heat, so more scattering can raise them.", "Branches are counted from the lowest at each wavevector.", "The phonons' mesh has 175 wavevectors, and a listed mode's share of the heat is that of all its equivalent wavevectors together. The modes nearest Γ also stand for the longer waves that the mesh misses, so their shares, and those of the lowest frequencies, depend on the mesh.", "Tunnelling between branches is in the conductivity, and is left out of the shares of the heat and of the medians.", "The grains' walls are taken to scatter every phonon. The values by axis within one grain have the bulk crystal's tunnelling.", "An element's sites are numbered in the order in which the structure lists them.", "Wavevectors q are in the reciprocal axes of the conventional cell.", "The remaining notes are on the crystal's structure and ground state.", "In a wide-gap oxide of Ti, V, Nb, Ta, Mo or W, the gap in r²SCAN is typically 0 to 15% below the measured edge of absorption, by our tests."], "structure": {"cell": {"a": 6.396, "b": 7.174, "c": 10.045, "beta": 95.04}, "sites": [["Ba", "2a", 0, 0, 0], ["Mo", "4e", 0.273, 0.0324, 0.6745], ["P", "4e", 0.2356, 0.0554, 0.344], ["O", "4e", 0.0437, 0.5745, 0.8156], ["O", "4e", 0.2197, 0.1644, 0.4731], ["O", "4e", 0.231, 0.6808, 0.1016], ["O", "4e", 0.2499, 0.1784, 0.2203], ["O", "4e", 0.3155, 0.5226, 0.3394], ["O", "4e", 0.4335, 0.5709, 0.857]], "relaxed_in": "r²SCAN", "starting_structure": "a measured one from the Crystallography Open Database"}, "values": {"conductivity_W_per_m_K": 2.2, "conductivity_by_axis_W_per_m_K": {"a": 3.2, "b": 1.8, "c": 1.8}, "principal_conductivities_W_per_m_K": [1.7, 1.8, 3.3], "isotopically_pure_conductivity_W_per_m_K": 2.3, "conductivity_in_100_nm_grains_W_per_m_K": 1.8, "conductivity_by_axis_within_one_100_nm_grain_W_per_m_K": {"a": 2.7, "b": 1.5, "c": 1.4}, "frequency_below_which_heat_is_carried_in_100_nm_grains_cm-1": {"50%": 68, "90%": 286}, "percent_of_heat_by_the_lowest_three_branches_in_100_nm_grains": 45, "lattice_thermal_diffusivity_mm2_per_s": 1.1, "isochoric_heat_capacity_MJ_per_m3_K": 2.07, "heat_carriers": {"median_free_path_nm": 14, "median_speed_km_per_s": 2.3, "median_lifetime_ps": 6.4, "percent_of_heat_capacity_that_carries_half_the_heat": 1.1}, "frequency_below_which_heat_is_carried_cm-1": {"50%": 52, "90%": 245}, "percent_of_heat_by_frequency_cm-1": {"0 to 50": 46, "50 to 100": 24, "100 to 150": 13, "150 to 200": 5, "200 to 250": 3, "250 to 300": 3, "300 to 350": 3, "over 350": 4}, "percent_of_heat_by_branch": {"1": 21, "2": 21, "3": 13, "4": 2, "5": 3, "6": 2, "7 to 102": 37}, "modes_that_carry_the_most_heat": [{"branch": 3, "at": "q = (0, 0, 1/5)", "equivalent_wavevectors": 2, "frequency_cm-1": 33, "speed_km_per_s": 5.1, "lifetime_ps": 20, "percent_of_heat": 4.2}, {"branch": 1, "at": "q = (1/7, 1/5, 0)", "equivalent_wavevectors": 4, "frequency_cm-1": 32, "speed_km_per_s": 3.0, "lifetime_ps": 21, "percent_of_heat": 3.4}, {"branch": 2, "at": "q = (1/7, 0, 0)", "equivalent_wavevectors": 2, "frequency_cm-1": 23, "speed_km_per_s": 3.1, "lifetime_ps": 35, "percent_of_heat": 3.2}, {"branch": 3, "at": "q = (0, 1/5, 0)", "equivalent_wavevectors": 2, "frequency_cm-1": 41, "speed_km_per_s": 4.1, "lifetime_ps": 12, "percent_of_heat": 2.5}, {"branch": 2, "at": "q = (0, 1/5, 0)", "equivalent_wavevectors": 2, "frequency_cm-1": 25, "speed_km_per_s": 2.7, "lifetime_ps": 28, "percent_of_heat": 2.4}, {"branch": 2, "at": "q = (0, 0, 1/5)", "equivalent_wavevectors": 2, "frequency_cm-1": 19, "speed_km_per_s": 3.0, "lifetime_ps": 32, "percent_of_heat": 2.2}, {"branch": 1, "at": "q = (1/7, 0, 0)", "equivalent_wavevectors": 2, "frequency_cm-1": 20, "speed_km_per_s": 2.7, "lifetime_ps": 32, "percent_of_heat": 2.1}, {"branch": 1, "at": "q = (0, 0, 1/5)", "equivalent_wavevectors": 2, "frequency_cm-1": 18, "speed_km_per_s": 2.6, "lifetime_ps": 38, "percent_of_heat": 1.9}], "heat_capacity_weighted_anharmonic_linewidth_percent_of_frequency": 1.9, "cubic_forces_at_classical_thermal_displacements_percent_of_harmonic": 14, "four_phonon_percent_of_heat_carrying_phonons_scattering": 11, "tunnelling_percent_of_conductivity": 14}, "ground_state": {"method": "r²SCAN", "program": "dft", "energy_above_hull_meV_per_atom": 0, "magnetic_order": "none"}, "notes_on_the_results": {"notes": ["The direction of the lowest principal value lies 12° from the normal to a and b.", "The conductivity would be 12% higher without four-phonon scattering, and unchanged in the relaxation-time approximation.", "Our own correction for the longest sound waves, which phono3py's mesh samples poorly, gives 13% of the conductivity.", "Tunnelling isn't calculated again for the mean values without four-phonon scattering, with one isotope of each element and in grains, but is held at 0.31 W/(m K).", "By the fitted force constants, the lowest optical mode at Γ is 56 cm⁻¹, with 36% of its kinetic energy on Mo, 31% on O (10% on O5) and 29% on Ba; and the lowest mode of the waves that double the cell, at q = (0, 0, 1/2), is 40 cm⁻¹, moving the atoms mostly along b, with 37% of its kinetic energy on Ba, 29% on O and 27% on Mo.", "A separate calculation of its harmonic spectrum, by frozen waves, found no imaginary mode at its own wavevectors."]}, "run_times": {"this_property": ["Drawing of randomly displaced supercells: 4 s on 4 vCPUs (AMD EPYC).", "r²SCAN single point, 74 runs: from 8 s (102 atoms, 2 k-points) to 60 s (170 atoms, 6 k-points) on 16 vCPUs, summing to 29 min.", "r²SCAN DFPT permittivity and Born charges with their ground state (34 atoms, 24 k-points, further k-points of its own for the field's response): 41 s on 16 vCPUs (AMD EPYC).", "phono3py and FourPhonon, phonon Boltzmann transport with three-phonon scattering and randomly sampled four-phonon processes, after a fit of force constants to given forces (34 atoms, 175 three-phonon q-points): 11 min on 16 vCPUs (Intel Xeon).", "Together these used 11 vCPU-hours."]}}